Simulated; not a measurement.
{"fragment": "CH2C(C)C(C)CH2", "formula": "C6H4", "face": "RuAl(110)", "about": "Part of a network of reactions for the thermal atomic layer deposition of RuAl on itself. The slab was cut from the crystal at rev-vdW-DF2's lattice (a = 2.993 Å), and is 6.3 Å thick, with its lowest 50% of atoms held and Al and Ru outermost. In rev-vdW-DF2 its surface energy is 42% above that of the lowest face that was tried, (100), at chemical potentials midway between those of the film's equilibria with its two neighbouring solids. In rev-vdW-DF2's tests of this slab with Cl, CO and an adatom, a finer k-mesh than the energies' moved an energy of adsorption by up to 0.007 eV (0.4%), a wider cell (where the site was the same) by 0.01 eV (0.6%), and more held layers by 0.05 eV (2.7%), where the percentages are of those energies' mean size. The clean slab has no moment in rev-vdW-DF2, but r²SCAN+rVV10 has a magnetic state that is 1 meV an atom lower, which isn't used.", "method": "Plane-wave PAW DFT. rev-vdW-DF2 made the structures and vibrations, from starts that learned potentials proposed, and r²SCAN+rVV10, optB88-vdW and RPBE are single points on those structures. optB88-vdW is close kin to rev-vdW-DF2, so their agreement shows little, and RPBE has no dispersion, so it binds large fragments too weakly. A star marks what is adsorbed. Each fragment is alone in its cell on a clean face, where a film that grows is crowded and rough. Energies are electronic, with no zero-point energy unless they say so. The slab is Al32Ru32, with its lowest 32 atoms held, in a cell of 1.01 nm² by 25 Å, with a dipole correction. Its k-mesh is 2×2 shifted for structures and 3×3 for energies, which are extrapolated from a Gaussian smearing of 0.2 eV. Each energy had a search for lower electronic states. rev-vdW-DF2's also tested for a magnet, and the other methods have spin only where it found one. Free molecules and solids were relaxed in rev-vdW-DF2 too, in cells and meshes of their own, and each method has one cutoff for them and the slab. Atoms count as bonded within 1.22 times the sum of their covalent radii plus 0.1 Å, and hollows of different stacking aren't told apart. Wavenumbers are with the slab held still, so by the reduced mass the stretch of a bond to one of its atoms is too low, by up to about half where that atom is much the lighter.", "search": "The learned potential PET-MAD relaxed 112 starts, which were made by docking it at random sites. It then tried 96 changes to the lowest. Another learned potential relaxed 144 more starts. DFT relaxed 4 of the proposed structures.", "known_errors": ["Against 9 binding energies of H, O and small molecules on Ru, Rh and Ir, derived from measurements, the mean absolute error was 0.33 eV (29% of the mean size) in rev-vdW-DF2, 0.49 (43%) in r²SCAN+rVV10, 0.33 (29%) in optB88-vdW and 0.29 (25%) in RPBE. In rev-vdW-DF2, all of them were too strong. RPBE's error is mostly that of NH₃ and two alkanes, which it binds too weakly or not at all. In rev-vdW-DF2, 7 differences between them of over 0.2 eV (0.61 on average) were 25% off, and 100% had the right sign. So rev-vdW-DF2 missed our pass mark (0.2 eV and 25%, with differences under 50% off and 85% right in sign). Trends between faces are barely tested. No measured case had a halogen, a precursor or a large ligand, or was on Mo or a compound.", "A random 75 early fragments were searched again, about three times as hard and from another seed. In rev-vdW-DF2 that found a state over 0.1 eV lower (3% of a mean formation energy) in 6 of them, by at most 0.8 eV. The larger ones among them had had about 50 to 65 starts on PET-MAD, where later ones have 112."], "first_starts_that_became_something_else_on_PET-MAD": {"cyclo[C(C(C)(CH2))CCH2]*": 5, "cyclo[C(CH2)C(CH2)CC]*": 1, "cyclo[C(C)C(C)CH2CH2]*": 1, "cyclo[C(CCH2C)CCH2]*": 1}, "formation_energy_eV": {"reaction": "6 CH4(g) → CH2C(C)C(C)CH2* + 10 H2(g)", "rev-vdW-DF2": 6.42, "r²SCAN+rVV10": 7.03, "optB88-vdW": 6.6, "RPBE": 8.4, "range": "1.98 eV, 28% of their mean size (0.61 eV without RPBE)", "signs": "agree"}, "in_rev-vdW-DF2": {"bonded": "C to 1 Al and 2 Ru (×2); C to 1 Ru (×4)", "bonds_to_the_slab_Å": {"C1–Ru(s)": [1.9, 2.07], "C1–Al(s)": [2.19], "C2–Ru(s)": [2.28], "C3–Ru(s)": [2.26], "C6–Ru(s)": [2.28], "C7–Ru(s)": [1.9, 2.07], "C7–Al(s)": [2.19], "C8–Ru(s)": [2.26]}, "own_bonds_Å": {"C1–C2": 1.44, "C2–C3": 1.43, "C2–C6": 1.52, "C6–C7": 1.44, "C6–C8": 1.43}, "bader_charge_e": -1.65, "bader_charges_e": {"C1": -0.71, "C2": -0.08, "C3": -0.13, "C6": -0.08, "C7": -0.7, "C8": -0.13}, "work_function_eV": {"clean": 4.91, "with_it": 4.53}, "d_band_centre_of_the_bonded_atoms_when_clean_eV": -0.83, "largest_move_of_a_slab_atom_Å": 0.29, "wavenumbers_cm-1": "168 209 214 285 298 307 398 416 446 481 556 585 630 673 687 755 864 873 1008 1009 1160 1219 1240 1288 1418 1436 3028 3032 3111 3115", "poses_and_their_eV_above_it_on_the_structures_mesh": [["C to 1 Al and 2 Ru (×2); C to 1 Ru (×4)", 0.0], ["C to 1 Al and 2 Ru (×2); C to 1 Ru (×2)", 0.31], ["C to 1 Al and 2 Ru (×2); C to 1 Ru (×4)", 0.33], ["C to 1 Al and 2 Ru (×2)", 0.58]], "structure_Å": "C1 0.00 0.00 1.32; C2 -1.20 -0.41 2.00; C3 -1.16 -1.79 2.39; H4 -2.08 -2.28 2.73; H5 -0.25 -2.17 2.85; C6 -2.44 0.46 2.00; C7 -2.46 1.73 1.32; C8 -3.75 0.03 2.39; H9 -3.90 -1.00 2.72; H10 -4.41 0.76 2.85; Al(s) -1.27 0.80 -0.28; Ru(s) -0.52 -1.69 0.23; Ru(s) 1.26 0.72 0.09; Ru(s) -3.87 0.69 0.23; Ru(s) -2.20 3.16 0.09"}, "run_times": ["a search for a fragment's poses with the learned potential PET-MAD (74 atoms): 470 s on 16 vCPUs (AMD EPYC).", "relaxations with a learned potential, and not DFT (74 atoms): 20 s on one shared H100.", "rev-vdW-DF2 relaxation of a slab, 5 runs (64 to 74 atoms): 22 to 94 s each on 16 vCPUs (AMD EPYC).", "rev-vdW-DF2 single point on a slab, with a search for lower electronic states, 3 runs (64 to 74 atoms): 15 to 615 s each on 16 vCPUs (AMD EPYC, Intel Xeon).", "r²SCAN+rVV10 single point on a slab, with a search for lower electronic states, 2 runs (64 to 74 atoms): 100 to 202 s each on 16 vCPUs (AMD EPYC, Intel Xeon).", "optB88-vdW single point on a slab, with a search for lower electronic states, 2 runs (64 to 74 atoms): 29 to 45 s each on 16 vCPUs (AMD EPYC).", "RPBE single point on a slab, with a search for lower electronic states, 2 runs (64 to 74 atoms): 24 to 72 s each on 16 vCPUs (AMD EPYC, Intel Xeon).", "rev-vdW-DF2 force constants of an adsorbate by finite differences in the DFT code, 2 runs (74 atoms): 277 to 367 s each on 16 vCPUs (AMD EPYC)."]}